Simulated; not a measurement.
{"formula": "KPuS2", "space_group": "R-3m", "property": "magnetic ordering temperature, exchange couplings and magnons", "method": {"name": "r²SCAN linear response, with a classical Monte Carlo", "program": "The DFT code and UppASD 6.0.2", "known_error": "Our tests had too few crystals with such spins to give its error."}, "notes": ["These values belong to the calculated collinear order, which may well not be the real one, and another order would have others.", "The spins are turned slightly, with all the electrons free to relax, and the energy is mapped on E = −Σ J e·e over pairs of unit vectors, so a positive J favours parallel spins.", "The response is on a k-mesh of 72 points, with 172 empty bands and a smearing of 0.05 eV.", "The Curie–Weiss temperature is much rougher than an ordering temperature, and can have the wrong sign where couplings compete.", "With the same couplings, quantum spins S would have mean-field and Curie–Weiss temperatures (S + 1)/S times as large as these classical ones.", "The remaining notes are on the crystal's structure and ground state.", "A partly filled 5f shell has several states in r²SCAN, and a calculation can end in one that is up to 0.1 eV per atom above the lowest, with another gap and another ranking of the magnetic orders.", "r²SCAN puts the filled 5f levels of plutonium too high and the empty ones too low, so the real gap may be much wider than r²SCAN's.", "r²SCAN+rVV10 can choose the wrong magnetic order, or give one to a crystal that really has none."], "caution": "Some of these results are doubtful; see the notes after them.", "structure": {"cell": {"a": 4.143, "c": 21.653}, "sites": [["K", "3a", 0, 0, 0], ["Pu", "3b", 0, 0, 0.5], ["S", "6c", 0, 0, 0.2354]], "relaxed_in": "r²SCAN+rVV10", "starting_structure": "a calculated one from the Alexandria database"}, "values": {"curie_temperature_K": null}, "ground_state": {"method": "r²SCAN+rVV10", "program": "dft", "energy_above_hull_meV_per_atom": 0, "magnetic_order": "ferromagnetic", "kind_of_order_is_decided_in_this_method": false}, "notes_on_the_results": {"notes": ["Because of the f moments of Pu, none of the figures below is given as a value.", "In this calculation it is an insulator, with a gap of 0.35 eV. That is judged on a k-mesh, between whose points so narrow a gap may close. Its spins are Pu 5.00 μB, with what they induce around them. Spin–orbit coupling is left out, and the functional describes the f moments of Pu badly, so what follows may be far from the truth.", "The chief couplings in meV, each with the first atom's number of such neighbours: Pu–Pu +3.70 (4 at 4.14 Å), −0.42 (2 at 4.14 Å), −0.10 (4 at 7.18 Å), −0.02 (2 at 7.18 Å), +0.01 (6 at 7.60 Å), +0.14 (4 at 8.29 Å), −0.06 (2 at 8.29 Å).", "All of one atom's couplings add up to: Pu +14.0 meV. The model fades them out between 7 and 14 Å, and each sum is of the faded ones, though the chief couplings are given whole. Pairs that the crystal's symmetry relates have different couplings in this order, which no Heisenberg model on a rigid lattice would give. One cause may be that the order strains the cell, so that the pairs' lengths differ from those listed by up to 0.06 Å. The couplings are therefore averaged for all but the magnons, and then add up to: Pu +14.0 meV.", "In the model this order is stable against every small turn, so no spiral, canting or other order lies lower.", "In a classical Monte Carlo (UppASD) it orders at 30 K, against 54 K in mean field. In one direction its order has next to no stiffness, since its layers or chains are hardly coupled or since couplings cancel, and a lone layer or chain of such spins never quite orders. So the Monte Carlo's figure is only an estimate: the temperature at which the order spreads across the finite sample that was simulated, or across one of its layers. Whether and where the real crystal orders would depend on its anisotropy and on quantum fluctuations, which are left out. The Curie–Weiss temperature is +54 K for these classical spins.", "Magnons, by UppASD's linear spin-wave theory without anisotropy: their band is 12 meV wide, and the stiffness D of ħω = Dq² is 6.6 meV Å², the geometric mean of three principal values that run from 0.95 to 42. That is an exchange stiffness A of 0.12 pJ/m.", "In our tests this response put near neighbours' couplings up to about 4 meV too far in favour of the order that it started from. With couplings as weak as these, that can decide whether the order is stable, and raise its temperature and its magnons' energies and speeds.", "The remaining notes are on the crystal's structure and ground state.", "The ground state's moments on plutonium are the spins alone, without the orbital moments that spin–orbit coupling brings. The real moments on plutonium, and their order, may be quite different, or they may vanish.", "The magnetic order is undecided, since an order that lay near or below parallel spins in rougher runs has no final run on this structure.", "The gap depends on the magnetic order: on the k-points of the final runs in r²SCAN+rVV10, an order with opposed spins at +7.2 meV per Pu has a gap about 0.6 eV wider than the given order's.", "A distortion to a lower symmetry strains the crystal by up to 0.7%, which is averaged out in the structure that is given."]}, "run_times": {"this_property": ["r²SCAN single point (16 atoms, 40 k-points, spin-polarised, light settings): 46 s on 16 vCPUs (Intel Xeon).", "r²SCAN single point with exchange couplings (16 atoms, 72 k-points, spin-polarised): 5.0 min on 16 vCPUs (AMD EPYC).", "UppASD, classical Heisenberg Monte Carlo temperature scan with the model's ground state and spin waves (4 spins and 184 couplings per cell, supercells of some thousands of spins): 35 s on 16 vCPUs (AMD EPYC).", "Together these used 1.7 vCPU-hours."]}}